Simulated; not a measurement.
{"formula": "Li2CdGeS4", "space_group": "Pmn2_1", "property": "large polarons", "method": {"name": "r²SCAN, by Fröhlich's model and Feynman's solution of it, from the band masses, the Born charges and the vibrations at Γ", "program": "dft", "known_error": "In our tests on six simple semiconductors and halides, the electrons' coupling lay within 20% of the value that follows from measurements in five (listed by Devreese, arXiv:cond-mat/0004497) and was half of it in CuCl (whose measured phonon we took from memory), and holes, edges of d or f bands and compounds of Pb, Bi or Po weren't tested."}, "notes": ["Masses are in electron masses, at the polar phonons' energy from each band edge, and α is the Fröhlich coupling. The model leaves out short-range forces, which can trap a carrier whatever its α.", "Here k is in the reciprocal vectors of the cell that is given.", "The remaining notes are on the crystal's structure and ground state.", "The gap in r²SCAN is typically 20 to 30% too narrow, by our tests."], "structure": {"cell": {"a": 7.775, "b": 6.856, "c": 6.403}, "sites": [["Li", "4b", 0.2462, 0.1703, 0], ["Cd", "2a", 0, 0.3513, 0.4987], ["Ge", "2a", 0, 0.6738, 1.001], ["S", "2a", 0, 0.365, 0.8981], ["S", "2a", 0, 0.6926, 0.3473], ["S", "4b", 0.2289, 0.8319, 0.8797]], "relaxed_in": "r²SCAN", "starting_structure": "a measured one from the Crystallography Open Database"}, "values": {"electron_frohlich_coupling": 0.9, "electron_polaron_binding_meV": 36, "electron_polaron_mass_m_e": 0.34, "hole_frohlich_coupling": null, "hole_polaron_binding_meV": null, "hole_polaron_mass_m_e": null, "mean_longitudinal_polar_phonon_meV": 39}, "ground_state": {"method": "r²SCAN", "program": "dft", "energy_above_hull_meV_per_atom": 0, "magnetic_order": "none"}, "notes_on_the_results": {"notes": ["ε∞ is 4.54 and ε₀ is 7.45, and 1/ε∞ − 1/ε₀, as a mean over directions, is 0.0856. The longitudinal polar modes that screen most lie between 13 and 54 meV. One mean stands for them only roughly.", "Electrons, at Γ: the conductivity mass is 0.29, and α uses ⟨√m⟩² = 0.30. Summed over the polar modes, α is 0.90, and with a mean phonon of 39 meV the length √(ħ/2mω) is 18.0 Å. The polaron is bound by 35.9 meV, and its mass is 0.34.", "Holes, at Γ: the conductivity mass is 1.2, and α uses ⟨√m⟩² = 1.5. Summed over the polar modes, α is 2.01, and with a mean phonon of 40 meV the length √(ħ/2mω) is 7.9 Å. The polaron is bound by 82.8 meV, and its mass is 2.3. With the band's anisotropy, the coupling is taken to add to the polaron's mass as α = 3.12 would in a round band. By direction and band, the masses run from about 0.38 to 3.6 or more, so one mass stands for them only roughly. None of these numbers for the holes counts as a value, since in r²SCAN another valley at the zone-boundary point k = (0, 0.5, 0), or a flat stretch of the band, lies within 0.05 eV of their edge, and the model leaves that out."]}, "run_times": {"this_property": ["r²SCAN DFPT Γ-point phonons, permittivity and Born charges with their ground state (16 atoms, 48 k-points, further k-points of its own for the field's response): 61 s on 16 vCPUs (AMD EPYC).", "r²SCAN single point with band energies (16 atoms, 36 k-points, bands at 56 k-points): 8 s on 16 vCPUs (AMD EPYC).", "r²SCAN single point with band energies, 3 runs (16 atoms, 36 k-points, bands at 4 k-points): 11 to 18 s each on 4 vCPUs, summing to 44 s.", "Together these used 21 vCPU-minutes."]}}